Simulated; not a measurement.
{"formula": "AgRhS2", "space_group": "R3m", "property": "electric field gradients and quadrupole couplings", "method": {"name": "r²SCAN", "program": "dft", "known_error": "In our tests on 74 crystals, 83 quadrupole couplings of various elements lay typically 10% from the measured ones, and within 25% four times in five, though small ones can be far off."}, "notes": ["The gradients are for atoms at rest. Vzz is the tensor's principal value of largest size. A coupling is the size of eQVzz/h, for the isotope's tabulated quadrupole moment Q (Stone, IAEA, INDC(NDS)-0833, 2021). A site's number counts its element's sites in the structure's order.", "The remaining notes are on the crystal's structure and ground state.", "r²SCAN puts Cu's and Ag's filled d levels too high, so such a compound's gap is typically 0.6 to 1.1 eV too narrow, and can close."], "caution": "The crystal's structure or ground state is in some doubt; see the notes after the results.", "structure": {"cell": {"a": 3.545, "c": 20.016}, "sites": [["Ag", "3a", 0, 0, 0], ["Rh", "3a", 0, 0, 0.1541], ["S", "3a", 0, 0, 0.4235], ["S", "3a", 0, 0, 0.8793]], "relaxed_in": "r²SCAN", "starting_structure": "a calculated one from the Alexandria database"}, "values": {"sites": {"Ag": {"Vzz_1e21_V_per_m2": -11.8, "asymmetry": 0.0}, "Rh": {"Vzz_1e21_V_per_m2": 3.86, "asymmetry": 0.0}, "S1": {"Vzz_1e21_V_per_m2": -0.075, "asymmetry": 0.0, "Vzz_axis": "along c", "isotope": "33S", "quadrupole_coupling_size_MHz": 0.126, "highest_NQR_line_MHz": 0.063}, "S2": {"Vzz_1e21_V_per_m2": 0.21, "asymmetry": 0.0, "Vzz_axis": "along c (towards a neighbouring Ag)", "isotope": "33S", "quadrupole_coupling_size_MHz": 0.345, "highest_NQR_line_MHz": 0.173}}}, "ground_state": {"method": "r²SCAN", "program": "dft", "energy_above_hull_meV_per_atom": 38, "magnetic_order": "none"}, "notes_on_the_results": {"notes": ["By Löwdin's projections, S1's p orbital along the axis of Vzz holds 1.59 electrons, and the two across it 1.54 each on average; S2's p orbital along the axis of Vzz holds 1.53 electrons, and the two across it 1.48 each on average. These counts move charge from anions to cations, so they compare only between sites with like neighbours, and to about 0.03 electron. In our tests an imbalance of under 0.2 electron followed the gradient poorly.", "The remaining notes are on the crystal's structure and ground state.", "The crystal lies 38 meV per atom above another structure of this formula, one from OQMD in space group P2_1/m."]}, "run_times": {"this_property": ["r²SCAN single point with electric field gradients (4 atoms, 578 k-points): 8 s on 4 vCPUs (AMD EPYC).", "r²SCAN single point (4 atoms, 578 k-points): 11 s on 4 vCPUs (AMD EPYC).", "Together these used 76 vCPU-seconds."]}}